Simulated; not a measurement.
{"formula": "La4ScAg5", "space_group": "P4/mmm", "property": "electric field gradients and quadrupole couplings", "method": {"name": "r²SCAN", "program": "dft", "known_error": "In our tests on 74 crystals, 83 quadrupole couplings of various elements lay typically 10% from the measured ones, and within 25% four times in five, though small ones can be far off."}, "notes": ["The gradients are for atoms at rest. Vzz is the tensor's principal value of largest size. A coupling is the size of eQVzz/h, for the isotope's tabulated quadrupole moment Q (Stone, IAEA, INDC(NDS)-0833, 2021). A site's number counts its element's sites in the structure's order."], "structure": {"cell": {"a": 3.691, "c": 19.095}, "sites": [["La", "2g", 0, 0, 0.1871], ["La", "2g", 0, 0, 0.3959], ["Sc", "1a", 0, 0, 0], ["Ag", "1d", 0.5, 0.5, 0.5], ["Ag", "2h", 0.5, 0.5, 0.0773], ["Ag", "2h", 0.5, 0.5, 0.2921]], "relaxed_in": "r²SCAN", "starting_structure": "a calculated one from the Alexandria database"}, "values": {"sites": {"La1": {"Vzz_1e21_V_per_m2": -6.08, "asymmetry": 0.0, "isotope": "139La", "quadrupole_coupling_size_MHz": 30.3, "highest_NQR_line_MHz": 6.49}, "La2": {"Vzz_1e21_V_per_m2": -4.83, "asymmetry": 0.0, "isotope": "139La", "quadrupole_coupling_size_MHz": 24.1, "highest_NQR_line_MHz": 5.15}, "Sc": {"Vzz_1e21_V_per_m2": 1.91, "asymmetry": 0.0, "Vzz_axis": "along c", "isotope": "45Sc", "quadrupole_coupling_size_MHz": 10.2, "highest_NQR_line_MHz": 2.18}, "Ag1": {"Vzz_1e21_V_per_m2": null}, "Ag2": {"Vzz_1e21_V_per_m2": -1.7, "asymmetry": 0.0}, "Ag3": {"Vzz_1e21_V_per_m2": null}}}, "ground_state": {"method": "r²SCAN", "program": "dft", "energy_above_hull_meV_per_atom": 28, "magnetic_order": "none"}, "notes_on_the_results": {"notes": ["In 10²¹ V/m², Vzz comes out as +0.24 (asymmetry 0.00) at Ag1 and +0.16 (asymmetry 0.00) at Ag3. That isn't given as a value, since it changes much with the k-points.", "At La1, La2 and Ag2, a coarser mesh of k-points may change the gradient by up to a quarter, or by 0.04 × 10²¹ V/m² where it is small."]}, "run_times": {"this_property": ["r²SCAN single point with electric field gradients, 2 runs (10 atoms): 14 s (864 k-points) and 19 s (1,452 k-points) on 16 vCPUs (AMD EPYC)."]}}